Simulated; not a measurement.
{"film": "amorphous In–Ga–Zn oxide (In:Ga:Zn = 2:1:3)", "defect": "one F in place of an O", "series": "F atoms in place of O in amorphous In–Ga–Zn oxide (In:Ga:Zn = 2:1:3), from site to site", "method": "Plane-wave PAW DFT in our DFT code, at the one k-point (¼, ¼, ¼) and at the film's own fixed lattice. r²SCAN found the structures, with the middle of a smooth cutoff at 330 eV in the searches and then at 540 eV. HSE06, DD-PBE0 and HISS are single points at those structures, at 510 eV. DD-PBE0 has 1/ε∞ = 0.26 of exact exchange, by the film's calculated ε∞, and HISS is a double range-separated hybrid. An even number of electrons was relaxed without spin, and then tested for a lower magnetic state in r²SCAN, but not in the hybrids. \"HSE06, relaxed\" is no single point, but has each structure converged again in HSE06. At each charge DFT relaxed starting structures about the site. Where a first round of those gave a form of the wanted sort, with an even number of electrons, a learned potential proposed more. The lowest form of that sort was taken, which needn't be the lowest in the cell. Where hops were searched, it then settled, step by step, into any lower minimum that it reaches with its charge kept, either over less than 0.2 eV or, if that minimum is no hop away, by a way no higher than its lowest hop. The film wasn't annealed about it. At +1 it's the ion F⁻ at the chosen O's site, or within 2.5 Å of it. At −1, r²SCAN searched for a form that traps two further electrons on metals, of which one lies within 4.2 Å of that site or of the ion. Where there is none, or the level (+1/−1) lies over the conduction edge, it's a shallow donor as far as this search shows, and any such trap is at most metastable. Its starts had the ion at or beside its site, so that form and level are for an ion that has had no time to diffuse away. Parting into a neutral vacancy and a distant ion is often lower, and is estimated apart, where both were calculated. That adds the vacancy's formation energy to that of the added ion that is its cell's lowest in r²SCAN, with no interaction or barrier. Charge 0 wasn't searched, since all three traps of one electron that we tested gave it to the band in a larger cell. A formation energy has the Fermi level at the same method's conduction edge, counts F from ½F₂ and O from ½O₂ at rest, and has Kumagai and Oba's correction for a charge's images. A level (q/q′) is the Fermi level at which those charges' lowest forms tie. Unless they say otherwise, levels are counted from the same method's conduction edge in the perfect cell, with its atoms at rest, so a positive one is in the band. The valence edge is that cell's highest filled level, and a level under it means that the holes would rather be in the band. Two charges' forms may lie at different places, and what is calculated from both then includes the energy of that move. The edges are from a 2×2×2 mesh through Γ. Electrons that spread over more than a quarter of the atoms are the band's, and give no value. Atoms' charges and spins, lengths and harmonic wavenumbers are r²SCAN's, the last with all but the defect's own atoms held. A free energy adds the ideal gases, those atoms' modes and an O₂'s spin states, less the chosen O's three modes for each O of the film that those atoms include or replace, and no other change in the film's vibrations or edges. To see whether the glass itself had relaxed, each of r²SCAN's forms was undone and relaxed, which can miss a gain. A form one hop away wasn't, and may include one. It's the end of a hop that was recorded, and others may end lower. In, Ga and Zn count as bonded to O, F or N within 2.65, 2.35 and 2.5 Å, and to Cl within 0.35 more. Two anions are bonded within 2.1 Å, or 2.3 with Cl. A metal's count of O leaves out an added O₂. Its bond to O is broken or made if it passes that length by 0.15 Å on both sides. Coordinates are in Å from the middle of the defect's anions, or from the O that has most of a lone hole, as are a form's distances to the chosen site and to other forms. The film's change leaves out any atom that is added or taken out, with its bonds.", "film's_making": "The film is modelled by 7 cubic, periodic and stoichiometric cells of 162 atoms, with no surface and no hydrogen of their own. A learned potential cooled each from a melt, at 10 K/ps from 1,900 to 700 K, at no pressure. 3 more of this film's cells were dropped for beginning to crystallise. r²SCAN relaxed the cells to zero pressure, though a cube keeps a shear stress of about 1 GPa, and aged them: it put a vacancy (neutral, and +2) or a proton at each O, or a hydride beside each metal atom, relaxed, undid that and relaxed again, and kept any form that was over 0.04 eV lower with no O–O or metal–metal bond. A wider search can still find lower ones. A sputtered or ALD film isn't made so, and its structure may differ.", "known_errors": "At 30 sites of ten such defects in three compositions, r²SCAN's search was repeated with up to twice the starts and other random shakes. Of their 55 forms, 51 kept their energy within 0.05 eV. The other four differed by 0.3 to 0.5 eV (20 to 35% of r²SCAN's mean gap), two each way, so a search can miss a lower form. The two that fell were among the five traps beside F or Cl, so the level (+1/−1) may well be too high, there by 0.15 eV. In cells four times as large, relaxed again in r²SCAN at the lower cutoff and with no new search, 55 formation energies moved by 0.13 eV, and 39 levels by 0.12 (root mean squares; both about 9% of that gap). Those of charged added O, of two holes and of two trapped electrons moved by up to 0.5. At the same structures, 16 r²SCAN levels differed in VASP by 0.04 eV, and 47 formation energies by 0.08 (root mean squares; 3 and 6% of that gap). From each method's conduction edge, 27 two-electron levels of added O, and of N, F or Cl in an O's place, lay on average 0.60 eV higher in r²SCAN than in the RPA with G₀W₀'s edge, and 0.42 higher in HSE06 (20 and 14% of G₀W₀'s gap). DD-PBE0's and HISS's differed from the RPA's by 2 and 4% of it (root mean squares).", "lab_check": "No energy or level of this defect in an amorphous film was compared with a measurement, so those and their trends with composition are unchecked. In crystals, the enthalpies of making ZnF₂ and GaF₃ from their metals' oxides and F₂, with O₂ given off, were compared with measured ones, at 298 K and with r²SCAN's harmonic modes. HSE06's were 2.5% off (0.05 eV for each F; a root mean square), within our bar of 0.2 eV, r²SCAN's and DD-PBE0's 3%, and HISS's 6%. In crystalline In₂O₃ and ZnO, r²SCAN's search found no form that traps further electrons. That agrees with measured films of In₂O₃ and (Mg,Zn)O, in which F is a shallow donor, though most of their F gives no carrier. HSE06's gap of amorphous InGaZnO₄ is 21% under measured ones, and DD-PBE0's and HISS's are 8 to 9% over.", "cell": {"atoms": "In24 Ga12 Zn36 O90", "side_Å": 12.56, "film's_density_g/cm³": 6.06}, "site": "cell 1, site 143 (InZn2), an O that was chosen at random, apart from its cell's others", "that_O_in_the_perfect_film": {"its_metals_(and_how_many_O_each_has)": "Zn at 1.85 Å (3 O), Zn at 2.10 Å (5 O), In at 2.15 Å (6 O)", "Bader_charge_e": -1.26, "electron's_potential_energy_over_the_mean_at_O_eV": -0.0, "atoms_within_3.5_Å_of_it_xyz": "O 0.00 0.00 0.00; Zn 1.50 0.20 -1.07; Zn 0.32 -2.00 0.56; In -1.39 0.58 -1.53; In -1.30 2.03 1.36; O 0.40 -1.42 2.44; O 0.67 1.47 -2.49; O -1.43 2.52 -0.71; O -1.26 -1.38 -2.35; Zn 1.03 0.41 2.80; O -1.64 -2.61 1.02; O -1.38 0.65 2.90; O 0.78 2.25 2.25; O -3.33 -0.35 -0.50; O 0.44 -3.23 -0.91"}, "cell's_gap_eV": {"r²SCAN": 0.93, "HSE06": 2.02, "DD-PBE0": 2.81, "HISS": 2.91, "HSE06, relaxed": 2.08}, "calculated_static_permittivity_in_the_correction": 14.4, "charges": [{"charge": "+1", "starting_structures": "35", "it_is": "a fluoride ion", "its_anions": [{"atom": "F", "its_metals_(and_how_many_O_each_has)": "In at 2.17 Å (5 O), Zn at 2.38 Å (4 O), In at 2.42 Å (5 O)", "Bader_charge_e": -0.82}], "from_the_chosen_site_Å": 0.56, "film's_change": {"furthest_move": "O by 1.46 Å", "move_over_0.5_Å": "2 O and 1 Zn", "bonds_broken": "3 In–O", "bonds_made": "5 Zn–O"}, "atoms_within_3.5_Å_xyz": "F 0.00 0.00 0.00; In -1.17 0.51 -1.76; Zn 0.88 -2.20 0.26; In -0.99 1.83 1.22; Zn 1.75 -0.33 -2.01; O -1.24 2.31 -0.78; O 0.86 -1.59 2.13; O -0.99 0.41 2.68; Zn 1.49 0.24 2.53; O -0.88 -1.45 -2.43; O 0.78 1.24 -2.61; O -1.03 -2.80 0.64; O 1.56 -2.18 -1.54; O 1.18 2.07 1.99; In -1.50 -1.56 2.29; O -3.03 -0.48 -0.77", "its_own_atoms'_wavenumbers_cm⁻¹": [352, 218, 130], "formation_energy_eV": {"r²SCAN": -1.89, "HSE06": -1.94, "DD-PBE0": -1.62, "HISS": -1.79, "HSE06, relaxed": -1.91}, "of_which_the_images'_correction_in_r²SCAN_eV": 0.09, "to_add_for_a_free_energy_eV": {"against": "1 bar of F₂ and 0.2 bar of O₂"}}, {"charge": "−1", "starting_structures": "45, of which 31 shared their charge with a band, or had no bond to hold it", "it_is": "a fluoride ion, with two electrons trapped near it", "its_anions": [{"atom": "F", "its_metals_(and_how_many_O_each_has)": "Zn at 2.10 Å (4 O), Zn at 2.11 Å (4 O), In at 2.42 Å (3 O)", "Bader_charge_e": -0.82}], "trapped_electrons": {"of_the_highest_filled_level": "In with 3 O has 21% (and gains 0.71 e), Zn with 3 O has 16% (and gains 0.37 e)", "closest_of_those_metals": "In–Zn at 2.55 Å, against 4.93 in the perfect film"}, "from_the_chosen_site_Å": 0.1, "film's_change": {"furthest_move": "In by 2.76 Å", "move_over_0.5_Å": "2 In, 2 Zn and 9 O", "bonds_broken": "8 In–O and 2 Zn–O", "bonds_made": "3 In–O and 10 Zn–O"}, "atoms_within_3.5_Å_xyz": "F 0.00 0.00 0.00; Zn 0.46 -0.44 -2.00; Zn 0.56 -1.98 0.47; In 0.68 2.24 -0.61; O 0.58 -1.35 2.38; O -1.47 2.43 -0.55; O 1.09 -2.28 -1.42; O -1.25 -1.27 -2.35; In -1.73 2.01 1.42; O -1.38 -2.52 0.91; O 0.91 1.38 -2.53; O -1.14 0.69 2.85; Zn 1.13 0.49 2.90; In -1.78 -1.31 2.55; In -2.54 -2.10 -0.90", "its_own_atoms'_wavenumbers_cm⁻¹": [279, 262, 139], "trapped_electrons'_Kohn–Sham_level_from_the_conduction_edge_eV": {"r²SCAN": -0.05, "HSE06": -0.61, "DD-PBE0": -1.33, "HISS": -1.11, "HSE06, relaxed": -0.71}, "formation_energy_eV": {"r²SCAN": 0.91, "HSE06": 0.49, "DD-PBE0": 0.15, "HISS": 0.17, "HSE06, relaxed": 0.46}, "of_which_the_images'_correction_in_r²SCAN_eV": 0.09, "to_add_for_a_free_energy_eV": {"against": "1 bar of F₂ and 0.2 bar of O₂"}}], "between_the_charges'_forms_in_r²SCAN_Å": {"+1 and −1": 0.5}, "levels_from_the_conduction_edge_eV": {"(+1/−1)": {"r²SCAN": 1.4, "HSE06": 1.21, "DD-PBE0": 0.89, "HISS": 0.98, "HSE06, relaxed": 1.18}}, "stablest_of_these_charges_at_the_conduction_edge,_before_any_hop": {"r²SCAN": "+1", "HSE06": "+1", "DD-PBE0": "+1", "HISS": "+1", "HSE06, relaxed": "+1"}, "those_methods_agree_on_it": true, "formation_energy_of_this_site's_bare_vacancy,_before_any_settling_elsewhere,_by_charge_eV": {"+2": {"r²SCAN": 2.46, "HSE06": 2.36, "DD-PBE0": 3.05, "HISS": 3.21, "HSE06, relaxed": 2.41}, "0": {"r²SCAN": 2.93, "HSE06": 2.51, "DD-PBE0": 2.53, "HISS": 2.75, "HSE06, relaxed": 2.52}}, "energy_of_filling_it_from_½F₂,_with_electrons_at_the_conduction_edge_eV": {"from charge 0 to +1": {"r²SCAN": -4.82, "HSE06": -4.45, "DD-PBE0": -4.15, "HISS": -4.54, "HSE06, relaxed": -4.42}, "from charge +2 to +1": {"r²SCAN": -4.34, "HSE06": -4.3, "DD-PBE0": -4.67, "HISS": -4.99, "HSE06, relaxed": -4.31}}, "if_it_parts_into_that_vacancy_and_a_distant_ion": {"added_ions_compared_in_this_cell": 2, "formation_energy_of_the_lowest_at_−1_eV": {"r²SCAN": -2.96, "HSE06": -2.91, "DD-PBE0": -3.27, "HISS": -3.49, "HSE06, relaxed": -2.97}, "its_sum_with_the_neutral_vacancy's_eV": {"r²SCAN": -0.03, "HSE06": -0.39, "DD-PBE0": -0.74, "HISS": -0.74, "HSE06, relaxed": -0.45}, "that_sum_over_the_searched_form_at_−1_eV": {"r²SCAN": -0.94, "HSE06": -0.89, "DD-PBE0": -0.9, "HISS": -0.92, "HSE06, relaxed": -0.91}, "level_(+1/−1)_with_that_sum,_from_the_conduction_edge_eV": {"r²SCAN": 0.93, "HSE06": 0.77, "DD-PBE0": 0.44, "HISS": 0.52, "HSE06, relaxed": 0.73}}, "notes": ["At charge −1, in r²SCAN, the highest filled level lies over the conduction edge or within 0.3 eV of it, so in a larger cell the band may take its electrons.", "At charge −1, the film doesn't go back once the defect is undone, but in r²SCAN stays 0.06 eV over where it began.", "In r²SCAN, HSE06, DD-PBE0, HISS and relaxed HSE06 it's a shallow donor here, unless the ion can leave its site behind, and this form at −1 is at most metastable."], "note_on_the_runs": "A run of rough relaxations has up to four, with the time of all and the steps of the longest.", "run_times": ["rough r²SCAN relaxations of a search, in our DFT code, 33 runs (162 atoms): 83 to 2,053 s each on 4 vCPUs (AMD EPYC, Intel Xeon).", "relaxations with a learned potential, and not DFT (162 atoms): 7 s on one shared H100.", "r²SCAN relaxation and single point, in our DFT code, 4 runs (162 atoms): 175 to 442 s each on 8 vCPUs (AMD EPYC, Intel Xeon).", "single points in HSE06, DD-PBE0, HISS, with the search for lower states, in our DFT code, 2 runs (162 atoms): 44 to 70 s each on one H100.", "HSE06 relaxation and single point, in our DFT code, 2 runs (162 atoms): 29 to 35 s each on one H100.", "r²SCAN force constants by finite differences, in our DFT code, 3 runs (162 atoms): 183 to 336 s each on 8 vCPUs (AMD EPYC, Intel Xeon).", "the molecule F₂ in each method, with its modes, in our DFT code (2 atoms): 148 s on 8 vCPUs (AMD EPYC).", "the molecule O₂ in each method, in our DFT code (2 atoms): 46 s on one H200.", "rough r²SCAN relaxations of a search, in our DFT code (162 atoms): 9 s on one H200.", "r²SCAN relaxation and single point, in our DFT code (162 atoms): 15 s on one H200.", "single points in HSE06, DD-PBE0, HISS, with the search for lower states, in our DFT code (162 atoms): 49 s on one H200.", "HSE06 relaxation and single point, in our DFT code (162 atoms): 23 s on one H200.", "single points in r²SCAN, HSE06, DD-PBE0, HISS, with the search for lower states, in our DFT code (162 atoms): 124 s on one H200.", "single points in HSE06, with the search for lower states, in our DFT code (162 atoms): 36 s on one H200."]}